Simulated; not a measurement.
{"reaction": "[TeO(OH)₅]⁻ + 2 H⁺ + 2 e⁻ ⇌ [TeO₂(OH)(H₂O)]⁻ + 2 H₂O", "what": "Reduction of Te(VI) with only water's ligands, at a net charge of −1, to Te(IV), with a proton for each electron", "about": "An equilibrium in water at 25 °C and infinite dilution, of the sort that decides what wet etches, cleans and polishes dissolve and keep in solution. A complex here has one central atom, and is given in its lowest form found, with whatever number of bound waters that has. Ions and ligands are crossed to fill series, so many of these species would really precipitate, polymerise or react further, or form too slowly to be seen, and none of that is considered.", "series": ["Reduction of M(VI) with only water's ligands, at a net charge of −1, to M(IV), with a proton for each electron", "Reduction of Te(VI) with only water's ligands, at a net charge of q, to Te(IV), with a proton for each electron"], "method": {"solvent": "There are two models of the water, both inside a continuum. The fuller one gives each solute 12 explicit outer waters, beyond any that are bound to its centre. The other has no outer waters. The continuum has no hydrogen bonds, and hydrates small or highly charged ions too weakly, so without outer waters a reaction that neutralises charge is often too favourable by many powers of ten.", "structures": "The learned potential OrbMol-v2, with a cheap continuum and corrections from DFT, searched the number of bound waters, the donors, the protons' places, the shape and the conformation. The lowest forms were then relaxed in B3LYP-D4 by PySCF, in C-PCM water with SMD's radii, with def2-SVP on H to F, def2-TZVP on heavier atoms (less the main groups' f functions), and diffuse functions on N, chalcogens and halogens. They were ranked by their free energy in ωB97M-V, the main method, less 8 kJ/mol for each bound water, which is our estimate of its gain from outer waters. The lowest was given outer waters, as were any close second and any likely form with one or two more bound waters, which may last only among outer ones. The lowest of those was then taken, by that method and the potential's vibrations, or by DFT's own where those were in doubt. It's used in every method. The model with no outer waters uses the form from which that cluster was begun, which needn't be its own lowest. Except under its clusters, a species is described below as it is with no outer waters.", "outer_waters": "The learned potential searched about 250 arrangements of the outer waters on that form, and B3LYP-D4 relaxed the whole of the likeliest cluster in which the solute keeps its protons and ligands. Its vibrations are from one-sided differences of DFT's forces, less the potential's estimate of their anharmonic error. A solute X has the chemical potential of X(H₂O)₁₂, less that of (H₂O)₁₂ at a twelfth of the liquid's concentration. One minimum so stands for the liquid's many arrangements. Bound waters may come off as it relaxes, which leaves more than 12 outer ones, and those further ones are subtracted at water's own chemical potential. The solute's conformation isn't searched again among the waters, so it may keep an inner hydrogen bond that they would really open. A free ligand, or an ion with only water's ligands, usually has the mean of two or three independent searches. Any CCSD(T) value with outer waters is ωB97M-V's, plus what CCSD(T) changes in the reaction without them, in which each proton is for this counted as H₃O⁺ less H₂O. There is none if a species has another form among the waters.", "free_energies": "All methods share the terms for nuclear motion: a rigid rotor with B3LYP-D4's unscaled harmonic vibrations, from differences of its forces, with Grimme's free-rotor entropy for modes under about 100 cm⁻¹. Small imaginary wavenumbers, which waters' nearly free turns often give, count as real. The terms include the spin's multiplicity and the symmetry number, which for a complex and its clusters is that of its donors on the nearest ideal polyhedron, halved if it's chiral and its ligand isn't. A linear complex has the whole molecule's, if that is larger. Other forms, conformers and orbital degeneracy aren't counted. Solutes are at 1 mol/L, and water is the pure liquid.", "energies": "Final energies are single points by PySCF, in the def2-TZVPD basis with density fitting, in SMD's continuum of water at 25 °C, with SMD18's radii for Br and I and at least 2 Å for each metal. Elements past Kr have def2's scalar-relativistic core potentials, and there is no other relativity, no spin–orbit coupling and no counterpoise correction. The second continuum is C-PCM, with 1.2 times the van der Waals radii (1.32 Å for H, and at least 2.4 Å for metals) and no surface tensions. The values in a vacuum are on the same structures. There most ions with two or more negative charges don't bind their last electrons, which only the basis holds in. CCSD(T) is a composite estimate of its basis limit in a vacuum, with ωB97M-V's solvation energy added: Hartree–Fock in quadruple zeta, MP2's correlation extrapolated from triple and quadruple zeta (both by PySCF), and Psi4's DLPNO-CCSD(T) less its local MP2 in triple zeta, with its normal cut-offs, but for a tight one on pairs and looser ones on triples. The bases are jun-cc-pV(n+d)Z for H, B to F and Al to Cl, cc-pwCVnZ for the d block, and aug-cc-pwCVnZ less its highest diffuse shell for the heavier p block, with core potentials from Cu on. The d block's outer cores and the heavier p block's d shells are correlated, and other cores are frozen. On 14 small reactions of ours, the local approximation was 0.014 eV (0.6% of their mean size) from canonical CCSD(T) on average, and at most 0.04 eV (3%), and bound every complex a little too weakly. ωB97M-V was repeated in def2-QZVPPD, as a check of the basis. Psi4 repeated ωB97M-V as a second code, with PCMSolver's IEF-PCM on the same spheres, in the median of five tilings. It began from PySCF's orbitals in a small basis, and took from PySCF SMD's surface tensions and any core potentials' integrals.", "water": "With outer waters, a water molecule's chemical potential is the step from (H₂O)₁₂ to (H₂O)₁₃, by the means of about 16 searches of each. Without them, it's that of one molecule in the continuum, at 55.34 mol/L.", "electrons": "The electron is at the standard hydrogen electrode, with H₂ gas at 1 bar calculated in the same method.", "properties": "Charges, spins and Wiberg's bond orders are of ωB97M-V's orbitals in SMD, in intrinsic atomic orbitals that are built on the free atoms' Hartree–Fock orbitals. The frontier levels are that calculation's too, where the lowest empty one is often a diffuse state, and the dipole is about the centre of mass.", "tests": "Of 464 species that were searched again with twice the starts, 13 came out over 14 kJ/mol lower with outer waters, which is 2.5 powers of ten in a constant, and 13 as much higher. The largest fall was 25 kJ/mol. Of 925 searches of outer waters on ions that had several, 1 ended over 25 kJ/mol above their middle one, or the lower of two. Such a stray is left out, but wouldn't be noticed in a complex with a ligand, which nearly always has only one. In 189 reactions with no outer waters, ωB97M-V/def2-QZVPPD was 2.9 kJ/mol from the main method on average (4.2% of their free energies' mean size). In 189 reactions with no outer waters, ωB97M-V by Psi4 was 0.9 kJ/mol from the main method on average (1.3% of their free energies' mean size).", "runs": "The runs below include those on rival forms, whose warnings needn't apply to the forms that are used."}, "results": [{"model": "with 12 outer waters", "equation": "[TeO(OH)₅]⁻ + 2 H⁺ + 2 e⁻ ⇌ [TeO₂(OH)(H₂O)]⁻ + 2 H₂O", "known_error": "Against 76 potentials that were measured, or follow from measured constants, ωB97M-V's values with 12 outer waters were 0.20 V off on average (34% of their mean size), with a mean error of +0.12. The other methods' average misses were: PBE0-D3(BJ) 0.19, r²SCAN-D4 0.31, CCSD(T) 0.08 (on 12). Between like-charged cases that differ only in the ion or the ligand, the 104 changes were off by 35% of their measured mean size, and 96% of the 83 of 0.2 V or more had the right sign. Within one oxidation state, the 46 changes were off by 14% of their measured mean size, and 100% of the 35 of 0.2 V or more had the right sign. The check of ωB97M-V, whose marks were 0.3 V, 50% and 85%, was passed. For the 6 with this case's charges, the mean error was +0.17, with a standard deviation of 0.39. For the 47 with only water's ligands, the mean error was +0.14, with a standard deviation of 0.27. Too few have this ion to give an error for those.", "scatter": "Independent searches of one solute's outer waters scatter by about 6 kJ/mol, which here is a standard deviation of about 0.03 in the value.", "standard potential against the hydrogen electrode, in V": {"ωB97M-V": 0.93, "PBE0-D3(BJ)": 1.01, "r²SCAN-D4": 0.83}, "agreement": "The 3 methods agree in sign, and span 0.18, or 19% of ωB97M-V's value. They share the structures and the model of the water, whose errors aren't in that spread."}, {"model": "with no outer waters", "equation": "[TeO(OH)₅]⁻ + 2 H⁺ + 2 e⁻ ⇌ [TeO₂(OH)]⁻ + 3 H₂O", "known_error": "Against 76 potentials that were measured, or follow from measured constants, ωB97M-V's values with no outer waters were 0.47 V off on average (83% of their mean size), with a mean error of +0.43. The other methods' average misses were: PBE0-D3(BJ) 0.36, r²SCAN-D4 0.27, LC-ωPBE-D3(BJ) 0.44, CCSD(T) 0.29 (on 12). Between like-charged cases that differ only in the ion or the ligand, the 104 changes were off by 29% of their measured mean size, and 99% of the 83 of 0.2 V or more had the right sign. Within one oxidation state, the 46 changes were off by 18% of their measured mean size, and 100% of the 35 of 0.2 V or more had the right sign. The check of ωB97M-V, whose marks were 0.3 V, 50% and 85%, was missed. For the 6 with this case's charges, the mean error was +0.29, with a standard deviation of 0.45. For the 47 with only water's ligands, the mean error was +0.43, with a standard deviation of 0.37. Too few have this ion to give an error for those.", "standard potential against the hydrogen electrode, in V": {"ωB97M-V": 1.03, "PBE0-D3(BJ)": 1.04, "r²SCAN-D4": 0.88, "LC-ωPBE-D3(BJ)": 0.99, "CCSD(T)": 1.12}, "agreement": "The 5 methods agree in sign, and span 0.24, or 23% of ωB97M-V's value. They share the structures and the model of the water, whose errors aren't in that spread.", "in_another_continuum": {"ωB97M-V in C-PCM": 0.91}, "repeats": {"ωB97M-V": 1.031, "ωB97M-V/def2-QZVPPD": 1.028, "ωB97M-V by Psi4": 1.032}}], "change_per_unit_of_pH_V": -0.059, "free_energy's_parts_kJ_per_mol, with H₂ as the reductant": {"ωB97M-V energy in a vacuum": -74.0, "ωB97M-V SMD solvation": -81.2, "B3LYP-D4 nuclear motion, with spin and symmetry": -43.7, "total with no outer waters": -198.9, "ωB97M-V change to the model with outer waters": 19.8, "total with 12 outer waters": -179.2}, "species": [{"species": "[TeO(OH)₅]⁻", "spin": "singlet", "coordination_number": 6, "shape": "octahedral", "opposite_each_other": ["O and OH", "OH and OH", "OH and OH"], "bonds_to_the_centre": [{"donor": "O", "B3LYP-D4_lengths_Å": [1.851], "ωB97M-V_bond_orders": [0.93]}, {"donor": "OH", "B3LYP-D4_lengths_Å": [1.999, 1.999, 2.008, 2.012, 2.021], "ωB97M-V_bond_orders": [0.56, 0.56, 0.55, 0.54, 0.54]}], "ωB97M-V_charges_e": {"Te": 2.78, "OH, on average": -0.52, "O": -1.17}, "most_positive_proton": {"on": "O", "ωB97M-V_charge_e": 0.404, "B3LYP-D4_bond_length_Å": 0.974}, "ωB97M-V_levels_eV": {"highest filled": -10.301, "lowest empty": -0.011}, "ωB97M-V_dipole_D": 10.99, "ωB97M-V_SMD_solvation_energy_kJ_per_mol": -340.0, "CCSD_T1_diagnostic": 0.016, "B3LYP-D4_zero_point_energy_kJ_per_mol": 181.6, "symmetry_number": 4, "searched": {"relaxations by the learned potential": 264, "constitutions ranked by DFT": 10, "forms that DFT began to relax": 6}, "B3LYP-D4_harmonic_wavenumbers_cm⁻¹": "172 173 190 204 212 233 250 259 262 272 276 293 301 330 492 499 528 531 540 737 955 962 969 989 992 3742 3744 3747 3749 3751", "B3LYP-D4_atoms_Å": "Te 0.000 0.000 0.000; O -0.034 0.773 1.843; O -0.992 1.402 -0.690; O 1.212 -1.450 0.715; O 0.014 -0.961 -1.763; O 1.732 0.906 -0.420; O -1.549 -1.138 0.595; H 0.513 0.221 2.429; H 0.650 -2.165 1.062; H 0.570 -1.756 -1.682; H 2.470 0.338 -0.140; H -1.862 -1.647 -0.174", "its_clusters_with_outer_waters": [{"hydrogen_bonds_given_to_the_outer_waters": 5, "hydrogen_bonds_taken_from_them": 8, "ωB97M-V_charge_on_them_e": -0.22, "B3LYP-D4_bonds_to_the_centre_Å": {"O": [1.887], "OH": [1.968, 1.979, 1.999, 2.007, 2.013]}, "ωB97M-V_chemical_potential_less_that_with_no_outer_waters_kJ_per_mol": -8.5}, {"hydrogen_bonds_given_to_the_outer_waters": 5, "hydrogen_bonds_taken_from_them": 8, "ωB97M-V_charge_on_them_e": -0.25, "B3LYP-D4_bonds_to_the_centre_Å": {"O": [1.888], "OH": [1.976, 1.988, 1.989, 1.99, 2.001]}, "ωB97M-V_chemical_potential_less_that_with_no_outer_waters_kJ_per_mol": -16.5}, {"hydrogen_bonds_given_to_the_outer_waters": 4, "hydrogen_bonds_taken_from_them": 7, "ωB97M-V_charge_on_them_e": -0.25, "B3LYP-D4_bonds_to_the_centre_Å": {"O": [1.877], "OH": [1.972, 1.984, 1.988, 2.008, 2.011]}, "ωB97M-V_chemical_potential_less_that_with_no_outer_waters_kJ_per_mol": -9.2}], "the_first_cluster's_B3LYP-D4_atoms_Å": "Te 0.000 0.000 0.000; O 0.086 1.466 1.310; O -1.213 0.931 -1.105; O 1.354 -0.930 1.163; O -0.037 -1.643 -1.152; O 1.496 0.822 -1.002; O -1.432 -0.845 1.110; H 0.097 1.135 2.254; H 1.118 -1.886 1.215; H 0.785 -1.728 -1.710; H 2.335 0.332 -0.846; H -1.917 -1.521 0.573; O -0.470 4.135 0.838; H -1.349 3.959 0.446; H -0.157 3.223 1.031; O -0.705 0.966 -3.714; H -0.861 0.933 -2.725; H -1.383 0.386 -4.091; O -2.489 1.734 4.279; H -2.880 1.477 3.400; H -3.036 1.286 4.941; O 3.641 -0.989 -0.502; H 3.258 -1.465 -1.270; H 2.990 -1.135 0.216; O -2.640 -2.606 -0.706; H -3.103 -1.843 -1.130; H -1.747 -2.560 -1.098; O 1.788 0.088 -4.362; H 1.771 -0.124 -5.307; H 0.869 0.403 -4.149; O -3.398 0.972 1.847; H -3.298 1.697 1.189; H -2.709 0.320 1.580; O -2.778 2.842 -0.140; H -2.169 2.143 -0.522; H -3.434 3.020 -0.830; O 0.030 0.778 3.902; H -0.891 1.073 4.128; H 0.021 -0.186 4.007; O 2.184 -1.965 -2.670; H 2.082 -1.258 -3.365; H 2.231 -2.808 -3.145; O -3.558 -0.230 -1.743; H -2.683 0.188 -1.510; H -3.595 -0.210 -2.710; O 0.590 -3.625 0.741; H -0.206 -3.872 1.237; H 0.253 -3.125 -0.034"}, {"species": "[TeO₂(OH)]⁻", "spin": "singlet", "coordination_number": 3, "shape": "trigonal pyramidal", "bonds_to_the_centre": [{"donor": "O", "B3LYP-D4_lengths_Å": [1.869, 1.869], "ωB97M-V_bond_orders": [1.04, 1.04]}, {"donor": "OH", "B3LYP-D4_lengths_Å": [2.035], "ωB97M-V_bond_orders": [0.62]}], "ωB97M-V_charges_e": {"Te": 1.95, "O, on average": -1.2, "OH": -0.55}, "most_positive_proton": {"on": "O", "ωB97M-V_charge_e": 0.388, "B3LYP-D4_bond_length_Å": 0.975}, "ωB97M-V_levels_eV": {"highest filled": -9.429, "lowest empty": 0.762}, "ωB97M-V_dipole_D": 6.81, "ωB97M-V_SMD_solvation_energy_kJ_per_mol": -328.8, "CCSD_T1_diagnostic": 0.0234, "B3LYP-D4_zero_point_energy_kJ_per_mol": 44.0, "symmetry_number": 1, "searched": {"relaxations by the learned potential": 264, "constitutions ranked by DFT": 12, "forms that DFT began to relax": 8}, "other_forms": [{"form": "[TeO(OH)₃]⁻", "spin": "singlet", "shape": "seesaw", "donors": {"O": 1, "OH": 3}, "free_energy_above_it_with_no_outer_waters_kJ_per_mol": {"ωB97M-V": 12.0, "PBE0-D3(BJ)": 12.3, "r²SCAN-D4": 8.7, "LC-ωPBE-D3(BJ)": 14.6}}, {"form": "[Te(OH)₅]⁻", "spin": "singlet", "shape": "square pyramidal", "donors": {"OH": 5}, "free_energy_above_it_with_no_outer_waters_kJ_per_mol": {"ωB97M-V": 41.3, "PBE0-D3(BJ)": 40.7, "r²SCAN-D4": 31.8, "LC-ωPBE-D3(BJ)": 47.1}}], "B3LYP-D4_harmonic_wavenumbers_cm⁻¹": "96 222 228 269 477 702 740 903 3721", "B3LYP-D4_atoms_Å": "Te 0.000 0.000 0.000; O -0.682 0.567 1.645; O 1.726 -0.549 0.458; O 0.455 1.821 -0.786; H 0.992 2.318 -0.142", "forms_compared_with_outer_waters": {"about": "Each is from its own search, and as DFT left it. Their free energies are by ωB97M-V and the learned potential's vibrations, and are unsure by about 10 kJ/mol. ", "forms": [{"form": "[TeO₂(OH)(H₂O)]⁻", "spin": "singlet", "shape": "seesaw", "donors": {"O": 2, "OH": 1, "H₂O": 1}, "free_energy_kJ_per_mol": 0}, {"form": "[TeO(OH)₃]⁻", "spin": "singlet", "shape": "seesaw", "donors": {"O": 1, "OH": 3}, "free_energy_kJ_per_mol": 6}, {"form": "[Te(OH)₅]⁻", "spin": "singlet", "shape": "square pyramidal", "donors": {"OH": 5}, "free_energy_kJ_per_mol": 43}]}, "its_clusters_with_outer_waters": [{"its_form_in_this_cluster": {"form": "[TeO₂(OH)(H₂O)]⁻", "spin": "singlet", "shape": "seesaw", "donors": {"O": 2, "OH": 1, "H₂O": 1}}, "hydrogen_bonds_given_to_the_outer_waters": 2, "hydrogen_bonds_taken_from_them": 7, "ωB97M-V_charge_on_them_e": -0.49, "B3LYP-D4_bonds_to_the_centre_Å": {"O": [1.884, 1.896], "OH": [2.006], "H₂O": [2.759]}, "ωB97M-V_chemical_potential_less_that_with_no_outer_waters_kJ_per_mol": -20.1}, {"its_form_in_this_cluster": {"form": "[TeO₂(OH)(H₂O)]⁻", "spin": "singlet", "shape": "seesaw", "donors": {"O": 2, "OH": 1, "H₂O": 1}}, "hydrogen_bonds_given_to_the_outer_waters": 3, "hydrogen_bonds_taken_from_them": 7, "ωB97M-V_charge_on_them_e": -0.44, "B3LYP-D4_bonds_to_the_centre_Å": {"O": [1.885, 1.895], "OH": [2.013], "H₂O": [2.76]}, "ωB97M-V_chemical_potential_less_that_with_no_outer_waters_kJ_per_mol": -17.5}], "the_first_cluster's_B3LYP-D4_atoms_Å": "Te 0.000 0.000 0.000; O -0.763 -0.799 1.526; O 1.798 -0.565 0.201; O 0.248 1.835 0.772; H 0.675 1.829 1.676; O 2.700 -0.557 2.727; H 2.431 -0.522 1.766; H 2.005 -1.146 3.107; O 4.555 -2.590 2.778; H 4.913 -2.654 3.676; H 3.973 -1.789 2.790; O 0.633 -2.313 3.305; H 0.127 -1.845 2.592; H 1.124 -3.040 2.859; O -0.491 -2.472 -1.123; H -0.577 -2.328 -2.078; H 0.403 -2.872 -1.004; O 1.493 1.756 -3.069; H 1.336 2.461 -2.402; H 2.196 1.200 -2.664; O -1.172 0.610 3.770; H -1.051 0.089 2.927; H -1.203 -0.055 4.473; O 1.049 3.673 -1.057; H 0.796 3.038 -0.339; H 1.897 4.046 -0.775; O 2.342 -4.207 2.112; H 3.162 -3.756 2.414; H 2.256 -3.916 1.175; O 1.288 1.777 3.281; H 1.879 0.995 3.172; H 0.447 1.396 3.627; O 2.068 -3.124 -0.415; H 2.771 -3.240 -1.071; H 2.060 -2.146 -0.187; O 3.416 0.162 -1.793; H 4.108 0.727 -1.418; H 2.836 -0.090 -1.020; O -3.216 -1.872 1.269; H -3.736 -1.465 1.977; H -2.314 -1.461 1.352"}], "run_times": ["a search by a learned potential (OrbMol-v2, with a cheap continuum), with single points by B3LYP-D4 in C-PCM water in PySCF, 3 runs (3 to 15 atoms): 18 to 102 s each on 8 vCPUs (AMD EPYC).", "relaxation of the likeliest forms by B3LYP-D4 in C-PCM water, in PySCF, 2 runs (12 to 14 atoms): 88 to 285 s each on 8 vCPUs (AMD EPYC).", "a search by a learned potential (OrbMol-v2, with a cheap continuum), with single points and forces by B3LYP-D4 in C-PCM water in PySCF, 2 runs (14 to 15 atoms): 111 to 158 s each on 8 vCPUs (AMD EPYC, Intel Xeon).", "relaxation of the likeliest forms by B3LYP-D4 in C-PCM water, in PySCF, 2 runs (3 to 11 atoms): 17 to 185 s each on 4 vCPUs (AMD EPYC).", "vibrations by B3LYP-D4 in C-PCM water, in PySCF, 6 runs (2 to 12 atoms): 5 to 364 s each on 4 vCPUs (AMD EPYC, Intel Xeon).", "def2-TZVPD single points in PySCF, in four functionals in SMD water, and in ωB97M-V also in C-PCM and a vacuum, 8 runs (2 to 12 atoms): 5 to 165 s each on 4 vCPUs (AMD EPYC, Intel Xeon).", "a search of outer waters by a learned potential (OrbMol-v2, with a cheap continuum), 9 runs (41 to 48 atoms): 672 to 896 s each on 32 vCPUs (AMD EPYC).", "relaxation with outer waters by B3LYP-D4 in C-PCM water, in PySCF, 9 runs (41 to 48 atoms): 428 to 1,335 s each on 16 vCPUs (AMD EPYC, Intel Xeon).", "vibrations with outer waters by B3LYP-D4 in C-PCM water, in PySCF, 8 runs (41 to 48 atoms): 1,199 to 1,770 s each on 32 vCPUs (AMD EPYC, Intel Xeon).", "def2-TZVPD single points in PySCF, in three functionals in SMD water, 9 runs (41 to 48 atoms): 641 to 1,254 s each on 16 vCPUs (AMD EPYC, Intel Xeon).", "a search for forms with more bound waters by a learned potential (OrbMol-v2, with a cheap continuum), with single points by B3LYP-D4 in C-PCM water in PySCF (14 atoms): 53 s on 8 vCPUs (AMD EPYC).", "relaxation by B3LYP-D4 in C-PCM water, in PySCF (2 atoms): 17 s on 4 vCPUs (AMD EPYC).", "ωB97M-V/def2-QZVPPD single point in SMD water, in PySCF, 4 runs (2 to 12 atoms): 5 to 139 s each on 4 vCPUs (AMD EPYC, Intel Xeon)."]}